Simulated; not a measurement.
{"formula": "Li3Bi2PuS6", "space_group": "C2/m", "property": "relaxed structure and formation energy", "method": {"name": "r²SCAN", "program": "dft", "known_error": "On compounds of Pa to Cm in our tests, with or without rVV10, it missed over 50 measured formation enthalpies by 0.07 to 0.08 eV per atom and 147 volumes by 2.2% on average."}, "notes": ["A learned potential took the relaxation's first steps, and DFT finished it. No distortion of lower symmetry was looked for, except any that an order of spins or orbitals brings, so the crystal may be unstable against one.", "The values with spin–orbit coupling rest on a further run, with no atom moved and the spins started along c. All the others leave it out. With Pa to Cm we haven't tested the coupling's effect on the formation energy against measurement, and it can differ much between functionals and between programs.", "The hull is built from a list of measured and predicted phases of these elements, in the same method. Most of those were relaxed by a learned potential and then loosely by DFT, which in a few left the potential's cell as it was.", "In our tests the cohesive energies of Th to Cm missed by up to 1 eV per atom.", "Without spin–orbit coupling, which lowers free atoms of Tl, Pb, Bi and Po, the cohesive energy is too high.", "The density takes Pu's mass number as 244.", "A label such as Li1 counts that element's sites, in the structure's order.", "Our list of phases has no other structure of this formula, so none was compared.", "A partly filled 5f shell has several states in r²SCAN, and a calculation can end in one that is up to 0.1 eV per atom above the lowest, with another gap and another ranking of the magnetic orders.", "The moments on plutonium are the spins alone, without the orbital moment, which opposes the spin and is usually as large or larger. The real moments on plutonium, and their order, may be quite different, or they may vanish. With five 5f electrons plutonium's real moment is about 1 μB at most, and with six it is zero, so a larger spin here doesn't mean a larger real moment.", "Plutonium has no stable isotope, so this crystal is radioactive.", "Its two gaps alone don't show whether spin–orbit coupling has inverted the bands.", "With spin–orbit coupling a gap in r²SCAN is usually too narrow, unless the bands are inverted, so it needn't be nearer the real one than the gap without.", "r²SCAN can choose the wrong magnetic order, or give one to a crystal that really has none."], "caution": "Some of these results are doubtful; see the notes after them.", "structure": {"cell": {"a": 6.905, "b": 11.979, "c": 6.676, "beta": 110}, "sites": [["Li", "2a", 0, 0, 0], ["Li", "4g", 0, 0.3203, 0], ["Bi", "4h", 0, 0.1653, 0.5], ["Pu", "2d", 0, 0.5, 0.5], ["S", "4i", 0.2529, 0, 0.7569], ["S", "8j", 0.2479, 0.1659, 0.2408]], "relaxed_in": "r²SCAN", "before_relaxation": {"source": "a calculated one from the Alexandria database", "space_group": "C2/m", "cell": {"a": 6.904, "b": 11.965, "c": 6.679, "beta": 110.07}, "sites": [["Li", "2a", 0, 0, 0], ["Li", "4g", 0, 0.3234, 0], ["Bi", "4h", 0, 0.1656, 0.5], ["Pu", "2d", 0, 0.5, 0.5], ["S", "4i", 0.2567, 0, 0.7592], ["S", "8j", 0.2489, 0.1642, 0.2397]]}}, "values": {"formation_energy_eV_per_atom": -1.203, "energy_above_hull_meV_per_atom": 3, "cohesive_energy_eV_per_atom": 3.72, "band_gap_eV": 0.99, "gap_is_direct": true, "least_direct_gap_eV": 0.99, "density_g_per_cm3": 5.6, "volume_Å3_per_atom": 21.62, "magnetic_order": "antiferromagnetic", "kind_of_order_is_decided_in_this_method": true, "net_moment_μB_per_formula_unit": 0.0, "formation_energy_with_spin_orbit_eV_per_atom": -1.134, "band_gap_with_spin_orbit_eV": 0.68, "dimensions_of_bonding": 3, "is_polar": false, "nearest_neighbours_Å": {"Li–S": 2.66, "Bi–S": 2.8, "Pu–S": 2.8}, "neighbours": {"Li1": "6 S (4 at 2.75 and 2 at 2.76 Å) [LiS₆ octahedron]", "Li2": "6 S (2 at 2.66, 2 at 2.75 and 2 at 2.88 Å) [LiS₆ octahedron, angles 83 to 95°]", "Bi": "6 S (2 at 2.80, 2 at 2.82 and 2 at 2.84 Å) [BiS₆ octahedron]", "Pu": "6 S (2 at 2.80 and 4 at 2.81 Å) [PuS₆ octahedron]", "S1": "3 Li (1 at 2.76 and 2 at 2.88 Å), 1 Pu at 2.80 Å and 2 Bi at 2.80 Å", "S2": "3 Li (1 at 2.66 and 2 at 2.75 Å), 1 Pu at 2.81 Å and 2 Bi at 2.82 and 2.84 Å"}, "shortest_distances_of_other_pairs_Å": {"Li–Bi": 3.82, "Li–Li": 3.84, "Li–Pu": 3.9, "Bi–Bi": 3.96, "Bi–Pu": 3.98}, "lowest_mixture_of_other_formulas": [{"formula": "LiBiS2", "space_group": "R-3m", "share_of_atoms": 0.667, "formation_energy_eV_per_atom": -0.849, "structure_is_from": "the Materials Project"}, {"formula": "Pu2S3", "space_group": "Pnma", "share_of_atoms": 0.208, "formation_energy_eV_per_atom": -2.167, "structure_is_by_analogy": true}, {"formula": "Li2S", "space_group": "Fm-3m", "share_of_atoms": 0.125, "formation_energy_eV_per_atom": -1.511, "structure_is_from": "the Materials Project"}], "energy_above_that_mixture_meV_per_atom": 3}, "notes_on_the_results": {"notes": ["Through its 6 S, each Li shares edges with 6 Li, 4 Bi and 2 Pu, and corners with 4 Bi and 2 Pu. Through its 6 S, Bi shares edges with 6 Li, 3 Bi and 3 Pu, and corners with 6 Li. Through its 6 S, Pu shares edges with 6 Li and 6 Bi, and corners with 6 Li.", "The formation energy is relative to bcc Li, rhombohedral Bi, distorted δ-Pu (not its usual form, antiferromagnetic in r²SCAN, unlike the real metal) and orthorhombic S₈.", "In its magnetic order, a distortion shifts atoms by up to 0.02 Å, which is averaged out in the structure that is given.", "Its gap is called direct or indirect in the zone of the magnetic cell, which is twice as large as the crystal's primitive cell and folds its bands. r²SCAN puts the filled 5f levels of plutonium too high and the empty ones too low, so the real gap may be much wider than r²SCAN's."]}, "run_times": {"relaxation_and_ground_state": ["The learned potential PET-OMat, first guess at the structure, which DFT may not use (12 atoms): 8 s on 4 vCPUs (AMD EPYC).", "r²SCAN single point, 3 runs (12 atoms, spin-polarised): from 44 s (60 k-points, light settings) to 66 s (36 k-points) on 4 vCPUs (AMD EPYC), summing to 2.6 min.", "r²SCAN single point, 13 runs (spin-polarised): from 29 s (24 atoms, 30 k-points, light settings) to 3.1 min (48 atoms, 48 k-points) on 16 vCPUs, summing to 18 min.", "r²SCAN relaxation, 3 runs (spin-polarised): from 2.3 min (12 atoms, 80 k-points, 7 steps) to 4.0 min (48 atoms, 24 k-points, 6 steps) on 16 vCPUs, summing to 9.0 min.", "r²SCAN single point with band energies, 3 runs (24 atoms, spin-polarised): from 90 s (32 k-points, bands at 13 k-points) to 4.1 min (96 k-points, bands at 154 k-points) on 16 vCPUs, summing to 8.2 min.", "r²SCAN+SOC single point with band energies, 2 runs (24 atoms, 32 k-points): 27 min (bands at 13 k-points) and 69 min (with a search for the band edges over many further k-points) on 16 vCPUs (Intel Xeon).", "Together these used 35 vCPU-hours."]}}